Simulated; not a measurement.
{"formula": "GaHTe", "space_group": "Cm", "property": "electric field gradients and quadrupole couplings", "method": {"name": "r²SCAN+rVV10", "program": "dft", "known_error": "In our tests on 74 crystals, 83 quadrupole couplings of various elements lay typically 10% from the measured ones, and within 25% four times in five, though small ones can be far off."}, "notes": ["The gradients are for atoms at rest. Vzz is the tensor's principal value of largest size. A coupling is the size of eQVzz/h, for the isotope's tabulated quadrupole moment Q (Stone, IAEA, INDC(NDS)-0833, 2021). A site's number counts its element's sites in the structure's order.", "Spin–orbit coupling is left out, which can move the gradients at and beside Te. In our tests it moved some heavy elements' by next to nothing, and Bi's in Bi₂Se₃ by over half.", "Our tests had no ²H.", "The remaining notes are on the crystal's structure and ground state.", "The gap in r²SCAN+rVV10 is typically 20 to 30% too narrow, by our tests.", "With spin–orbit coupling a gap in r²SCAN+rVV10 is usually too narrow, so it needn't be nearer the real one than the gap without."], "structure": {"cell": {"a": 7.041, "b": 4.064, "c": 10.735, "beta": 90.3}, "sites": [["Ga", "2a", 0, 0, 0], ["Ga", "2a", 0.0017, 0, 0.226], ["H", "2a", 0.0431, 0, 0.6246], ["H", "2a", 0.9435, 0, 0.6008], ["Te", "2a", 0.6658, 0, 0.8827], ["Te", "2a", 0.6693, 0, 0.3432]], "relaxed_in": "r²SCAN+rVV10", "starting_structure": "a calculated one from the Open Quantum Materials Database"}, "values": {"sites": {"Ga1": {"Vzz_1e21_V_per_m2": -7.98, "asymmetry": 0.01, "Vzz_axis": "along c (towards a neighbouring Ga)", "isotope": "69Ga", "quadrupole_coupling_size_MHz": 33.0, "highest_NQR_line_MHz": 16.5}, "Ga2": {"Vzz_1e21_V_per_m2": -7.98, "asymmetry": 0.01, "Vzz_axis": "along c (towards a neighbouring Ga)", "isotope": "69Ga", "quadrupole_coupling_size_MHz": 33.0, "highest_NQR_line_MHz": 16.5}, "H1": {"Vzz_1e21_V_per_m2": 3.24, "asymmetry": 0.0, "isotope": "2H", "quadrupole_coupling_size_MHz": 0.224, "highest_NQR_line_MHz": 0.168}, "H2": {"Vzz_1e21_V_per_m2": 3.23, "asymmetry": 0.0, "isotope": "2H", "quadrupole_coupling_size_MHz": 0.223, "highest_NQR_line_MHz": 0.168}, "Te1": {"Vzz_1e21_V_per_m2": -17.7, "asymmetry": 0.0}, "Te2": {"Vzz_1e21_V_per_m2": -17.6, "asymmetry": 0.01}}}, "ground_state": {"method": "r²SCAN+rVV10", "program": "dft", "energy_above_hull_meV_per_atom": 20, "magnetic_order": "none"}, "notes_on_the_results": {"notes": ["By Löwdin's projections, Ga1's p orbital along the axis of Vzz holds 0.77 electrons, and the two across it 0.58 each on average; Ga2's p orbital along the axis of Vzz holds 0.77 electrons, and the two across it 0.58 each on average. These counts move charge from anions to cations, so they compare only between sites with like neighbours, and to about 0.03 electron. In our tests an imbalance of under 0.2 electron followed the gradient poorly.", "The remaining notes are on the crystal's structure and ground state.", "The crystal's relaxation began in space group P1 with 6 atoms in the primitive cell, and ended within 0.03 Å of the higher symmetry of space group Cm."]}, "run_times": {"this_property": ["r²SCAN+rVV10 single point with electric field gradients (6 atoms, 270 k-points): 12 s on 16 vCPUs (Intel Xeon).", "r²SCAN+rVV10 single point (6 atoms, 270 k-points): 15 s on 16 vCPUs (Intel Xeon).", "Together these used 7.2 vCPU-minutes."]}}